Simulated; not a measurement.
{"material": "amorphous Co₇₇P₂₃", "nominal_atomic_percent": {"Co": 77.0, "P": 23.0}, "how_its_cells_were_made": "The learned potential PET-OMat-S 1.0 cooled 4 melts of about 100 atoms (starting temperature 1600 to 1700 K) at 17 to 18 K/ps, with its pressure corrected to DFT's, to 45% of their starting temperature, and then to 300 K in a few ps. VASP, in r²SCAN at one k-point, with collinear spin from a ferromagnetic start, then relaxed each glass's atoms and volume at 0 K. So fast a quench leaves more disorder than a real glass has, and the composition may really crystallise or unmix.", "cell": "Number 3 of 4. One cell's values scatter about the glass's.", "atoms_in_the_cell": {"Co": 77, "P": 23}, "structure": {"method": "A learned potential's quench, relaxed in r²SCAN by VASP.", "cubic_cell_side_angstrom": 10.291, "positions_angstrom": {"Co": [[1.88, 6.68, 3.59], [4.8, 5.34, 8.13], [10.28, 10.07, 8.99], [6.74, 8.33, 8.06], [2.07, 2.53, 4.6], [4.24, 0.99, 0.41], [5.48, 3.16, 9.15], [0.85, 4.73, 4.85], [8.1, 0.19, 7.8], [4.12, 9.5, 8.68], [7.0, 6.3, 6.46], [7.94, 0.18, 5.35], [8.34, 0.25, 0.1], [4.46, 3.67, 4.18], [8.16, 4.3, 2.61], [7.07, 8.34, 0.25], [8.37, 2.05, 1.52], [4.4, 9.41, 4.53], [8.95, 6.33, 0.21], [10.22, 0.32, 6.43], [9.35, 4.15, 8.63], [6.87, 6.2, 1.58], [2.98, 5.93, 10.01], [0.36, 5.3, 2.26], [3.81, 9.55, 2.12], [6.4, 0.25, 1.61], [9.91, 6.92, 5.51], [3.66, 5.39, 2.21], [6.38, 2.55, 2.86], [1.54, 9.07, 2.39], [4.3, 3.15, 1.45], [6.97, 4.25, 4.92], [1.55, 8.78, 4.82], [8.54, 9.97, 2.85], [4.95, 3.37, 6.67], [8.93, 6.54, 7.97], [5.45, 6.23, 3.84], [0.63, 7.55, 9.33], [6.29, 1.96, 5.2], [3.74, 7.16, 5.44], [6.18, 8.44, 2.87], [9.03, 4.82, 6.31], [0.8, 5.61, 7.64], [1.77, 0.06, 0.34], [5.72, 10.25, 6.76], [5.1, 5.11, 0.21], [1.96, 3.85, 1.04], [4.46, 1.34, 3.2], [1.77, 1.35, 8.32], [2.92, 4.87, 6.52], [2.91, 3.88, 8.79], [0.21, 2.83, 2.65], [0.75, 5.26, 10.0], [4.94, 7.31, 9.32], [2.88, 7.24, 7.92], [9.97, 7.61, 3.12], [8.38, 2.07, 3.94], [7.71, 6.81, 4.12], [7.49, 4.21, 0.17], [2.28, 1.5, 2.17], [0.39, 0.67, 3.89], [9.73, 8.74, 0.86], [7.96, 2.27, 9.19], [4.03, 1.33, 5.56], [2.81, 8.19, 0.18], [2.94, 9.68, 6.57], [6.35, 8.34, 5.41], [7.11, 4.27, 7.68], [6.91, 6.09, 9.2], [4.19, 1.48, 8.09], [0.19, 2.08, 0.03], [8.51, 2.4, 6.5], [4.78, 7.25, 1.36], [8.46, 8.47, 6.5], [0.59, 8.34, 7.13], [0.73, 3.23, 6.87], [6.19, 0.46, 9.3]], "P": [[10.25, 0.57, 1.69], [1.74, 6.66, 5.9], [1.05, 7.15, 1.27], [5.77, 4.57, 2.48], [5.02, 5.35, 5.77], [1.97, 9.31, 8.61], [8.14, 7.87, 2.12], [2.21, 4.2, 3.2], [2.57, 0.36, 4.14], [8.77, 8.52, 9.04], [6.27, 2.2, 0.66], [6.34, 0.15, 3.86], [9.59, 3.98, 0.83], [3.79, 7.61, 3.28], [6.48, 1.91, 7.46], [5.05, 9.21, 0.34], [9.36, 5.47, 3.97], [9.65, 9.14, 4.71], [2.8, 2.64, 6.76], [4.76, 8.2, 7.04], [2.56, 2.17, 10.19], [9.91, 1.81, 8.17], [10.2, 2.61, 4.97]]}}, "density": {"method": "The volume that VASP's r²SCAN gave after the learned potential's quench.", "known_error": "Against 31 measured amorphous metals it was 3% high on average, and its root-mean-square error in a change was 9%.", "g_per_cm3": 8.0}}